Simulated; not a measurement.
{"formula": "Ra2AmNbO6", "space_group": "Fm-3m", "property": "magnetic ground state among collinear orders", "method": {"name": "r²SCAN", "program": "dft", "known_error": "On compounds of Ce, Yb and the actinides in our tests, it told rightly whether a magnet has a net moment or is an antiferromagnet in 29 of 41, and gave moments to 30 of 43 that have no magnetic order."}, "notes": ["The moments are spins alone, and a site's is that within a sphere whose radius is about 0.4 of its atom's shortest bond.", "The values with spin–orbit coupling rest on a further run, with no atom moved and the spins started along c. All the others leave it out.", "Nearly all the compounds of Am and Ra from which the hull is built are copies of like elements' compounds, so a missing competing phase is likelier than usual.", "A partly filled 5f shell has several states in r²SCAN, and a calculation can end in one that is up to 0.1 eV per atom above the lowest, with another gap and another ranking of the magnetic orders. In our tests against measurement, r²SCAN bound trivalent americium too weakly, by about 0.8 eV for each Am atom, and tetravalent by 0.4. So it can make americium divalent where it really isn't.", "The moments on americium are the spins alone, without the orbital moment. In trivalent americium, the usual kind, the orbital moment cancels the spin, so americium may really have no moment.", "r²SCAN puts the filled 5f levels of americium too high and the empty ones too low, so the real gap may be much wider than r²SCAN's, as it was by 1.5 to 2 eV in our tests of three dioxides."], "caution": "Some of these results are doubtful; see the notes after them.", "values": {"magnetic_order": "ferromagnetic", "kind_of_order_is_decided_in_this_method": false, "net_moment_μB_per_formula_unit": 6.0, "magnetisation_T": 0.43, "site_moments_μB": {"Am": 5.27, "Nb": 0.04, "O": [0.0, -0.03]}, "with_spin_orbit": {"sizes_of_spin_moments_μB": {"Am": 5.07}, "net_spin_moment_μB_per_formula_unit": 5.82}, "without_it_on_the_same_k_points": {"sizes_of_spin_moments_μB": {"Am": 5.27}, "net_spin_moment_μB_per_formula_unit": 6.0}, "list_of_orders_from_another_structure_or_filling": [{"order": "parallel spins", "energy_meV_per_magnetic_atom": 0}, {"order": "spins opposed in all of the Am–Am pairs at 6.11 Å", "energy_meV_per_magnetic_atom": 0.3}, {"order": "spins opposed in half of the Am–Am pairs at 6.11 Å", "energy_meV_per_magnetic_atom": 0.4}]}, "structure": {"cell": {"a": 8.662}, "sites": [["Ra", "8c", 0.25, 0.25, 0.25], ["Am", "4a", 0, 0, 0], ["Nb", "4b", 0.5, 0.5, 0.5], ["O", "24e", 0.2685, 0, 0]], "relaxed_in": "r²SCAN", "starting_structure": "a guess, made by putting other elements into another crystal's structure, with its cell estimated from like compounds, by learned potentials and a fit to DFT's volumes"}, "ground_state": {"method": "r²SCAN", "program": "dft", "energy_above_hull_meV_per_atom": 0}, "notes_on_the_results": {"notes": ["By their coarse meshes of k-points, the list's energies can be several meV off.", "The runs in the list of orders had another structure, spin state or filling of the orbitals than the ground state, so their energies don't measure the coupling of its spins.", "The lowest orders that were compared lie within 1 meV per magnetic atom of each other, so in this method the crystal would order only below about 10 K, if at all, unless other pairs of spins couple more strongly.", "The magnetic order is undecided, since the lowest states are too close to rank with confidence. One of them has opposed spins and no net moment, and the values are for another.", "This is the lowest state found from ten collinear starts. The list's distances and energies, per Am, are from rougher runs with fewer k-points, on one structure close to the final one. With the two compared states relaxed and with the full k-points, the best other state (spins opposed in half of the pairs at 6.11 Å) lies 0.5 meV per Am higher.", "Parallel spins gain 200 meV per Am on leaving the crystal's symmetry, under which the electrons share a degenerate level's orbitals equally. That comes from filling some of those orbitals rather than others, together with the distortion, and mostly from the filling if the atoms hardly move.", "Spin–orbit coupling, which the search of orders leaves out, splits an f shell's levels by itself, so the real crystal may gain nothing by distorting.", "A distortion to a lower symmetry strains the crystal by up to 1.3% and shifts atoms by up to 0.03 Å, which is averaged out in the structure that is given. Before that averaging, Am has 6 O (2 at 2.26 and 4 at 2.36 Å)."]}}